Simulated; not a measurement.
{"property": "migration barrier of a dopant or an impurity", "host": "Ge", "host_structure": "diamond-cubic", "guest": "Ar", "defect": "interstitial Ar", "charge": 0, "unpaired_electrons": 0, "choice_of_charge": "Only this charge was tried. It needn't be the stable one at a given Fermi level.", "definition": "The highest point of the lowest path that was found on which the guest can travel without end in at least one direction, counted from the defect's lowest form (a form is a relaxed local minimum), at a fixed charge and spin. As for diffusion in equilibrium, the path needn't pass through that form, though a guest that starts there has to get out of it first. The guest may take a host atom's site while that atom stays beside it (within 3.3 Å for the lowest form, unless the path has a lower one, and about 4.7 Å on the way, or 0.3 Å more in the larger cell). It leaves out the energy to form the defect, and any trapping at others.", "method": "Plane-wave PAW DFT in our DFT code, on the host's r²SCAN lattice, with the supercell fixed and all atoms free. Forms were relaxed from many starts and joined by climbing-image elastic bands, in r²SCAN at 420 eV, in 64 sites with 2×2×2 k-points. The search then went on from its low forms and hops in 216 sites with one mean-value k-point. In all it took 49 relaxations and 39 bands in r²SCAN. r²SCAN's barrier is from single points on the deciding structures, at 520 eV with 2×2×2 k-points. HSE06's adds to each of those the change from r²SCAN to HSE06 in the 64-site cell, where both relaxed the forms and the bands. HSE06 had no search of its own. The barrier has no spin polarisation. Single points at 420 eV, with the searches' k-points, then tested the lowest form and the highest saddle against r²SCAN's triplet and, if that lay under 2.5 eV above, against a start with opposite spins. Warnings about magnetism can come from those. There is no zero-point, thermal, spin–orbit or added dispersion term.", "known_errors": "Against measured barriers of interstitials, r²SCAN missed 13 in covalent semiconductors, mostly silicon, by 0.11 eV on average (at worst 0.75 too low); 5 of H, Li and He in TiO₂, SnO₂ and In₂O₃ by 0.42 eV on average (at worst 1.15 too low); and 10 loosely measured ones, most in nitrides, by 0.43 eV on average (at worst 1.15 too low). HSE06 did about as well. None was of a halogen or in HfO₂, ZrO₂ or Al₂O₃, and a measured barrier can include trapping or be along a harder direction. The search can miss a lower form or path. A second one, with other random starts and twice the effort, moved 3 of 97 barriers by over 0.1 eV. VASP, on the same structures, came within 0.02 eV of 18 r²SCAN barriers of closed-shell defects in hosts with a gap, on average, and 0.11 at worst.", "migration_barrier_eV": {"r2SCAN": 1.26, "HSE06": 1.32}, "r2SCAN_barrier_is_for_travel": "in all three dimensions", "directions": {"about": "These are r²SCAN's as relaxed, and those by extent count from form A. Directions and planes are in the conventional cell, and stand for their equivalents, which together may span more dimensions than one path does. All but the lowest had a lighter search, and so are upper bounds.", "r2SCAN_barriers_by_extent_of_travel_eV": {"in all three dimensions": 1.26}}, "path": {"about": "Structures and energies here are r²SCAN's as relaxed, before the final single points, and energies count from form A. A letter stands for all of a form's copies by symmetry, and a hop may be taken either way. Up to five of the lowest forms are listed, with those on the path. Other atoms than those named may lie well off their sites.", "forms": {"A": {"r2SCAN_energy_eV": 0.0, "is": "Ar between the sites. Nearest to the guest are 4 Ge at 2.66 Å and 6 Ge at 2.93 Å."}, "B": {"r2SCAN_energy_eV": 0.76, "is": "Ar between the sites, with a displaced Ge atom 2.8 Å from it. Nearest to the guest are 1 Ge at 2.49 Å and 2 Ge at 2.80 to 2.92 Å."}}, "hops": [{"hop": 1, "between": ["A", "A"], "largest_moves": "Ar by 2.5 Å", "r2SCAN_energies_along_it_eV": [0.0, 0.47, 1.26, 0.84, 0.17, 0.01], "is_the_highest": true}], "a_sequence_of_hops_that_repeats": [1], "at_the_highest_saddle": "Nearest to the guest are 6 Ge at 2.63 Å."}, "r2SCAN_as_relaxed_by_sites_in_the_supercell_eV": {"64": 1.34, "216": 1.26, "64, for the larger cell's form and saddle": 1.34}, "structures": {"about": "The cells are the host's r²SCAN ones. The atoms are those within 4.5 Å of the guest, in Å from it, as r²SCAN relaxed them. The saddle needn't lie beside the lowest form.", "space_group": "Fd-3m (227)", "conventional_cell_ang": [[5.675, 0.0, 0.0], [0.0, 5.675, 0.0], [0.0, 0.0, 5.675]], "supercell_ang": [[0.0, -17.025, 0.0], [-17.025, 0.0, 0.0], [0.0, 0.0, -17.025]], "lowest_form": ["Ar 0.00 0.00 0.00", "Ge -1.54 1.54 -1.53", "Ge 1.54 1.53 1.54", "Ge 1.54 -1.54 -1.53", "Ge -1.53 -1.54 1.54", "Ge 0.00 0.00 -2.93", "Ge 0.00 2.93 0.00", "Ge -2.93 0.00 0.00", "Ge 2.93 0.00 0.00", "Ge 0.00 -2.93 0.00", "Ge 0.00 0.00 2.93"], "highest_saddle": ["Ar 0.00 0.00 0.00", "Ge -2.34 0.85 -0.85", "Ge 2.34 -0.85 0.85", "Ge -0.86 -0.85 -2.34", "Ge 0.86 0.85 2.34", "Ge -0.86 2.34 0.85", "Ge 0.86 -2.34 -0.85", "Ge -2.06 -2.06 2.06", "Ge 2.06 2.06 -2.06", "Ge 0.66 3.56 -0.66", "Ge -0.66 -0.66 3.56", "Ge -0.66 -3.56 0.66", "Ge 0.66 0.66 -3.56", "Ge -3.56 -0.66 0.66", "Ge 3.56 0.66 -0.66"]}, "warnings_in_any_run_including_those_set_aside": {"cutoff_below_recommended": "The cutoff of 420 eV is below the recommended 510 eV.", "neb_end_point": "The first end point is at least 0.813 eV higher than another geometry on the same side of the energy maximum, so the barrier from this end point is underestimated.", "barrier_in_doubt": "The path is highest at an end point, so it has no barrier, to the accuracy of force_tolerance.", "lost_moment": "An atom or the cell lost its initial magnetic moment."}, "run_times": ["a first look at one charge, with several r²SCAN relaxations side by side, in our DFT code (65 atoms): 697 s on 16 vCPUs (AMD EPYC).", "a stretch of the search, which is many r²SCAN relaxations and elastic bands, in our DFT code, 3 runs (65 atoms): 3,511 to 6,664 s each on 16 vCPUs (AMD EPYC).", "r²SCAN single point, in our DFT code, 2 runs (65 atoms): 66 to 118 s each on 16 vCPUs (AMD EPYC, Intel Xeon).", "a stretch of the search, which is many r²SCAN relaxations and elastic bands, in our DFT code (217 atoms): 3,238 s on 32 vCPUs (AMD EPYC).", "r²SCAN single point, at the higher cutoff and on the finer mesh, in our DFT code, 2 runs (217 atoms): 493 to 713 s each on 16 vCPUs (AMD EPYC).", "relaxations in r²SCAN and then in HSE06, in our DFT code (65 atoms): 345 s on 16 vCPUs (AMD EPYC).", "elastic bands in r²SCAN and then in HSE06, with their ends' relaxations, in our DFT code (65 atoms): 1,264 s on 16 vCPUs (AMD EPYC).", "HSE06 single point, in our DFT code (65 atoms): 252 s on 16 vCPUs (AMD EPYC).", "r²SCAN single points that test a closed shell against spin-polarised states, in our DFT code (217 atoms): 709 s on 32 vCPUs (AMD EPYC).", "r²SCAN and HSE06 single points that test a closed shell against spin-polarised states, in our DFT code, 2 runs (65 atoms): 1,990 to 2,177 s each on 16 vCPUs (AMD EPYC)."]}